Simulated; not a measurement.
{"subject": "Segregation of S to the coincidence interface of Cu(001) with TiN(001)", "series": ["Guests at the coincidence interface of Cu(001) with TiN(001), in which the guest changes", "S at the interfaces of Cu (fcc), in which the other material or the faces that meet changes"], "method": "Plane-wave PAW r²SCAN, at a cutoff of 510 eV, with no spin–orbit coupling, zero-point energy or entropy. The periodic cell has 177 sites and one guest for every 0.83 nm² of the interface, 9.1 Å from its images. Its size is fixed, and its second interface, whose atoms are held, is 15.0 Å away across the Cu. The learned potential PET-MAD proposed forms at the interface from 76 starts. r²SCAN relaxed 8 of those forms, mostly the likeliest to be lowest. The perfect crystal, in a cell of 108 sites, was searched likewise. The starts had the guest both on sites and in holes, and an atom that it replaces goes to the perfect crystal. A guest beside a vacancy wasn't tried, and a large one may lie lower there. Nor was it tried on the sites of the TiN or inside that, where it may lie lower. Relaxations ran to 0.015 eV/Å, looser than the program's default, on 5 k-points with a Gaussian smearing of 0.25 eV. Each energy is a single point on 30 k-points, at a smearing of 0.15 eV, with a search for lower electronic states, extrapolated to no smearing. In those the program solves a few k-points and interpolates to the rest, which isn't its default, and the search's trials take a coarser mesh. The other cells' meshes are about as dense. The other methods are such single points on r²SCAN's lowest structures, scaled to their own volume of Cu: PBEsol (480 eV, lengths × 0.9964) and RPBE (480 eV, lengths × 1.0269). Neighbours are an element's atoms up to 1.25 times as far as its nearest. A segregation energy is a form's energy less that of the guest's lowest form in the perfect crystal, so a negative one means that the interface binds it. Whether the guest would dissolve or precipitate isn't tested.", "known_errors": "In our tests on 6 cases at interfaces, twice the area moved the lowest segregation energy by 0.04 eV on average (8% of the mean size, and at most 0.11 eV), and the change in the work of separation by 0.07 eV on average (8% of the mean size, and at most 0.18 eV). Harder searches on other potentials found a form over 0.05 eV lower, in the bulk or at the interface, in none of 20 random cases, and on the faces in 4 of 20. None of those tests had a compound wire or SiO2. ", "lab_check": "Too few measurements could be compared to pass or fail our segregation energies at interfaces. Against the only one, a loosely measured enthalpy at Al's interface with Al₂O₃, r²SCAN bound the guest too weakly, by 57% of the measured size.", "clean_interface": {"method": "r²SCAN", "surface_cells_of_wire_and_partner": [13, 9], "angle_between_their_shortest_lattice_vectors_deg": 33.7, "wire_strain_percent": 0, "partner_principal_strains_percent": [1.5, 1.5], "wire_thickness_A": 15.0, "partner_thickness_A": 8.6, "wire_atoms_in_a_full_layer": 13, "wire_atoms_added_at_the_interface": 1, "wires_outer_layers": [{"atoms": 14, "spacing_from_the_partners_first_layer_A": 2.32}], "pairs_across_the_interface": {"Cu-N": {"shortest_A": 1.99, "within_2.44_A": {"pairs_per_nm2": 7.2, "mean_A": 2.01}}, "Cu-Ti": {"shortest_A": 2.67, "within_3.5_A": {"pairs_per_nm2": 45.7, "mean_A": 2.96}}}, "work_of_separation_J_m2": 1.44, "parted_face": "The faces keep the interface's own arrangement or number of atoms, so they aren't both perfect.", "work_of_adhesion_against_a_perfect_face_J_m2": 1.32, "work_of_parting_one_layer_within_the_wire_J_m2": 2.85, "found_by": "learned potentials' searches over translations and the number of the wire's atoms, with the lowest forms relaxed in r²SCAN. The orientation and termination were chosen, and the interface was kept sharp."}, "in_the_perfect_crystal": [{"form": "in place of Cu", "r²SCAN": {"site_without_the_guest": {"neighbours": "12 Cu at a mean 2.53 Å", "Voronoi_volume_A3": 11.4}, "guest_to_neighbours_A": {"Cu": [2.55, 2.55, 2.56, 2.56, 2.56, 2.56, 2.57, 2.57, 2.57, 2.57, 2.57, 2.57]}, "guest_Voronoi_volume_A3": 11.9, "largest_move_of_the_host_A": 0.04, "guest_Bader_charge_e": -0.75}}, {"form": "interstitial", "r²SCAN": {"nearest_site_of_the_clean_cell_A": 1.49, "guest_to_neighbours_A": {"Cu": [2.08, 2.13, 2.13, 2.14, 2.14, 2.23]}, "guest_Voronoi_volume_A3": 9.6, "largest_move_of_the_host_A": 0.59, "guest_Bader_charge_e": -0.79, "above_the_lowest_eV": 1.96}}], "at_the_interface": [{"form": "in place of Cu, 1.4 Å from the plane", "such_places_per_nm2": 2.41, "r²SCAN": {"site_without_the_guest": {"neighbours": "9 Cu at a mean 2.54 Å, 1 Ti at a mean 2.67 Å and 4 N at a mean 3.41 Å", "Voronoi_volume_A3": 12.7}, "guest_to_neighbours_A": {"Cu": [2.28, 2.35, 2.4, 2.41, 2.52, 2.73], "Ti": [2.56], "N": [3.14, 3.25, 3.41, 3.48]}, "guest_Voronoi_volume_A3": 13.0, "largest_move_of_the_host_A": 0.17, "guest_Bader_charge_e": -0.88, "segregation_energy_eV": -1.49}}, {"form": "in place of Cu, 1.3 Å from the plane", "such_places_per_nm2": 2.41, "r²SCAN": {"site_without_the_guest": {"neighbours": "8 Cu at a mean 2.52 Å, 1 N at a mean 2.57 Å and 3 Ti at a mean 3.12 Å", "Voronoi_volume_A3": 12.7}, "guest_off_that_site_A": 0.77, "guest_to_neighbours_A": {"Cu": [2.3, 2.31, 2.33, 2.41, 2.67, 2.85], "Ti": [2.52], "N": [3.05, 3.23, 3.35, 3.57]}, "guest_Voronoi_volume_A3": 13.6, "largest_move_of_the_host_A": 0.7, "guest_Bader_charge_e": -0.87, "segregation_energy_eV": -1.42}}, {"form": "in place of Cu, 1.6 Å from the plane", "such_places_per_nm2": 2.41, "r²SCAN": {"site_without_the_guest": {"neighbours": "9 Cu at a mean 2.48 Å and 1 Ti at a mean 2.69 Å", "Voronoi_volume_A3": 11.8}, "guest_to_neighbours_A": {"Cu": [2.33, 2.36, 2.38, 2.39, 2.46, 2.48, 2.75, 2.91], "Ti": [2.54], "N": [3.2, 3.3, 3.33, 3.4]}, "guest_Voronoi_volume_A3": 12.2, "largest_move_of_the_host_A": 0.21, "guest_Bader_charge_e": -0.92, "segregation_energy_eV": -1.41}}, {"form": "interstitial, 1.4 Å from the plane", "such_places_per_nm2": 1.2, "r²SCAN": {"nearest_site_of_the_clean_cell_A": 1.26, "guest_to_neighbours_A": {"Cu": [2.26, 2.26, 2.26, 2.3, 2.54, 2.65], "Ti": [2.57]}, "guest_Voronoi_volume_A3": 12.3, "largest_move_of_the_host_A": 1.04, "guest_Bader_charge_e": -0.87, "segregation_energy_eV": -1.28}}, {"form": "near a site of Cu, whose atom it has pushed into a hole, 1.3 Å from the plane", "such_places_per_nm2": 2.41, "r²SCAN": {"site_without_the_guest": {"neighbours": "9 Cu at a mean 2.54 Å, 1 Ti at a mean 2.67 Å and 4 N at a mean 3.41 Å", "Voronoi_volume_A3": 12.7}, "guest_off_that_site_A": 0.81, "guest_to_neighbours_A": {"Cu": [2.23, 2.32, 2.35, 2.35, 2.4, 2.42, 2.76], "Ti": [2.49]}, "guest_Voronoi_volume_A3": 11.8, "largest_move_of_the_host_but_for_the_pushed_atom_A": 1.11, "guest_Bader_charge_e": -0.92, "segregation_energy_eV": -1.2}}, {"form": "in place of Cu, 1.3 Å from the plane", "such_places_per_nm2": 2.41, "r²SCAN": {"site_without_the_guest": {"neighbours": "1 N at a mean 1.99 Å, 7 Cu at a mean 2.53 Å and 4 Ti at a mean 2.93 Å", "Voronoi_volume_A3": 12.0}, "guest_off_that_site_A": 1.28, "guest_to_neighbours_A": {"Cu": [2.24, 2.33, 2.34, 2.4, 2.56], "Ti": [2.57], "N": [2.98, 3.34, 3.39, 3.68]}, "guest_Voronoi_volume_A3": 13.3, "largest_move_of_the_host_A": 0.84, "guest_Bader_charge_e": -0.85, "segregation_energy_eV": -1.19}}, {"form": "in place of Cu, 1.5 Å from the plane (the roomiest site)", "such_places_per_nm2": 2.41, "r²SCAN": {"site_without_the_guest": {"neighbours": "13 Cu at a mean 2.70 Å", "Voronoi_volume_A3": 13.3}, "guest_off_that_site_A": 1.13, "guest_to_neighbours_A": {"Cu": [2.27, 2.3, 2.34, 2.35, 2.38, 2.76], "Ti": [2.66]}, "guest_Voronoi_volume_A3": 13.8, "largest_move_of_the_host_A": 0.3, "guest_Bader_charge_e": -0.88, "segregation_energy_eV": -0.89}}, {"form": "in place of Cu, 3.1 Å from the plane (the tightest site)", "such_places_per_nm2": 2.41, "r²SCAN": {"site_without_the_guest": {"neighbours": "11 Cu at a mean 2.51 Å", "Voronoi_volume_A3": 11.5}, "guest_off_that_site_A": 0.48, "guest_to_neighbours_A": {"Cu": [2.28, 2.29, 2.34, 2.34, 2.4, 2.4, 2.59, 2.73, 2.84]}, "guest_Voronoi_volume_A3": 11.7, "largest_move_of_the_host_A": 0.93, "guest_Bader_charge_e": -0.79, "segregation_energy_eV": -0.52}}], "lowest_form": {"segregation_energy_eV": {"r²SCAN": -1.49, "PBEsol": -1.32, "RPBE": -1.29}, "agreement": "The methods agree on the sign. In r²SCAN, PBEsol and RPBE the interface binds the guest. They span 0.20 eV, or 13% of the largest."}, "cohesion": {"method": "The cell is parted between its two materials by 13 Å of vacuum, with a dipole correction, and relaxed. The change in the work of separation is the guest's energy on the faces less that in its lowest form at the interface (Rice and Wang's measure), so a positive one strengthens it and a negative one embrittles it. This is ideal brittle parting, with no plasticity, and it matters only as far as the guest gathers there. r²SCAN relaxed 3 of the potential's forms on the faces. The two materials stay joined at the cell's second interface.", "lab_check": "This sort missed its lab check, of the sign of a guest's effect on adhesion. With the guest in the lowest form that counted on either face, r²SCAN (in some cases r²SCAN+rVV10) had the right sign in 12 of 13 cases where it lowers a measured adhesion, and in 6 of 11 where it raises one (3 of 11 before we found values on oxides' faces unsound, and stopped counting them). With the guest kept on the wire's face those were 9 of 13 and 9 of 11. Most of the measurements are loose, and a bare face can be far more reactive than a real one.", "with_the_guest_on_the_face_of_the_wire": {"form": "0.2 Å beneath the outermost plane of the face of Cu, with one Cu site left empty 3.6 Å away", "r²SCAN": {"site_without_the_guest": {"neighbours": "4 Cu at a mean 2.39 Å"}, "guest_off_that_site_A": 3.58, "guest_to_neighbours_A": {"Cu": [2.26, 2.26, 2.27, 2.27]}, "largest_move_of_the_host_A": 0.12, "guest_Bader_charge_e": -0.72, "change_in_work_function_eV": 0.43, "segregation_energy_eV": -3.52}, "change_in_work_of_separation_eV_per_guest": {"r²SCAN": -2.03, "PBEsol": -1.99, "RPBE": -1.75}, "at_this_coverage": {"r²SCAN": {"J_m2": -0.39, "percent_of_the_clean_work": -27.2}}, "agreement": "The methods agree on the sign. In r²SCAN, PBEsol and RPBE it lowers the work of separation of the interface. They span 0.28 eV, or 14% of the largest."}, "with_the_guest_on_the_face_of_the_other_material": {"form": "added, 2.5 Å beyond the outermost plane of the face of TiN", "r²SCAN": {"guest_to_neighbours_A": {"Ti": [2.13]}, "largest_move_of_the_host_A": 0.55, "guest_Bader_charge_e": -0.88, "change_in_work_function_eV": 1.63, "segregation_energy_eV": -1.67}, "change_in_work_of_separation_eV_per_guest": {"r²SCAN": -0.18, "PBEsol": 0.36, "RPBE": -0.2}, "at_this_coverage": {"r²SCAN": {"J_m2": -0.03, "percent_of_the_clean_work": -2.4}}, "agreement": "The methods disagree on the sign. In r²SCAN and RPBE it lowers the work of this parting, which isn't the easiest. In PBEsol it raises the work of this parting, which isn't the easiest. They span 0.56 eV, or 156% of the largest."}}, "structure": {"about": "The lowest form at the interface, relaxed in r²SCAN, in Å, from the guest outwards. The interface is normal to z.", "cell": [[-7.585, 5.057, 0.0], [-5.057, -7.585, 0.0], [3.792, -2.528, 23.66]], "atoms": "S 0.00 0.00 0.00; Cu -1.18 -0.63 -1.85; Cu 1.38 -0.41 -1.86; Cu 0.01 -2.34 0.51; Cu -0.59 2.26 0.55; Cu -2.41 0.72 -0.08; Ti -0.22 -0.19 2.54; Cu 2.65 0.62 0.14; Cu -1.15 1.93 -1.82; Cu 1.37 2.25 -1.34; Cu 2.38 -1.79 -0.20; Cu -2.44 -1.79 -0.02; N 1.90 0.24 2.49; N -0.62 1.91 2.55; N 0.20 -2.28 2.53; N -2.31 -0.60 2.53; Cu 0.13 0.74 -3.59; Cu -1.12 -3.16 -1.64; Ti 1.49 2.30 2.56; Ti 2.33 -1.84 2.52; Cu 1.39 -3.11 -1.90; Ti -2.73 1.48 2.56; Cu 0.13 -1.84 -3.57; Cu -3.68 -0.48 -1.83; Ti -1.92 -2.68 2.57; Cu 1.00 4.09 0.58; Cu 3.96 -0.56 -1.70; Cu -2.40 0.71 -3.59; Cu -2.90 3.33 0.45; Cu 2.65 0.75 -3.53; Cu 3.32 3.04 0.49; Cu -3.68 2.00 -1.71; Cu 0.58 -4.53 -0.20; Cu -1.03 4.27 -1.28; N -0.22 -0.18 4.60; Cu 3.88 1.92 -1.70; Cu -2.39 -1.85 -3.57; Cu 0.15 3.23 -3.47; Ti 3.99 0.66 2.52; Cu 2.69 -1.78 -3.54; Ti -1.08 4.11 2.52; Cu 2.85 -4.01 0.53; Ti 1.88 0.23 4.62; Cu -3.67 -2.96 -1.77; Ti -0.64 1.94 4.62; Ti 0.63 -4.44 2.49; Ti -4.38 -1.02 2.51; Ti 0.21 -2.29 4.61; N 3.57 2.79 2.52; Cu -5.01 -1.36 -0.06; Cu 5.17 0.73 0.06; Ti -2.32 -0.60 4.64; N 1.04 4.45 2.55; N 4.43 -1.46 2.50; Cu -2.37 3.24 -3.51; N 1.47 2.35 4.58; Cu 2.63 3.23 -3.48; N 2.31 -1.86 4.56; N 2.75 -3.98 2.52; Cu -1.12 -0.57 -5.35; Cu 1.41 -0.56 -5.33; N -2.75 1.51 4.59; Cu 0.07 -4.39 -3.56; N -1.91 -2.70 4.60; Cu -1.12 1.98 -5.34; Cu 1.41 1.98 -5.34; N 3.99 0.67 4.55; Cu -4.92 0.71 -3.60; N -1.07 4.04 4.56; Cu -1.13 -3.11 -5.34; Cu 1.40 -3.09 -5.34; N 0.63 -4.39 4.55; Cu -4.91 -1.88 -3.61; N -4.43 -1.02 4.58; Ti 3.58 2.78 4.61; Ti 1.03 4.46 4.61; Cu -3.65 -0.58 -5.36; Ti 4.42 -1.45 4.60; Cu -6.20 -0.72 -1.99; Ti 2.72 -3.97 4.60; N 6.09 1.08 2.52; Ti -0.23 -0.17 6.71; Cu -3.65 1.98 -5.34; Cu 3.91 1.95 -5.35; N 1.88 0.25 6.73; N -0.65 1.94 6.74; Cu -1.12 4.46 -5.34; Cu 1.41 4.46 -5.35; N 0.20 -2.28 6.73; Cu -2.43 5.69 -3.58; Cu 0.16 0.70 -7.13; N -2.33 -0.59 6.77; Ti 1.46 2.35 6.69; Ti 2.30 -1.85 6.69; Cu 0.15 -1.84 -7.12; Ti -2.75 1.51 6.72; Ti -1.91 -2.69 6.71; Cu -2.38 0.69 -7.12; Cu 2.68 0.69 -7.13; Cu -2.37 -1.84 -7.13; Ti 6.11 1.10 4.62; Ti 3.99 0.67 6.69; Cu 0.15 3.22 -7.14; Cu -3.65 4.48 -5.35; Ti -1.08 4.05 6.69; Ti 0.62 -4.40 6.69; N 3.57 2.78 6.72; Ti -4.44 -1.01 6.72; N 1.04 4.46 6.73; N 4.41 -1.44 6.72; Cu -2.37 3.22 -7.14; Cu -6.19 -0.58 -5.33; N 2.73 -3.96 6.73; Cu 2.68 3.22 -7.15; Cu 0.15 -4.38 -7.12; Cu -4.90 0.69 -7.12; Cu -4.91 -1.85 -7.12; N -0.21 -0.19 8.85; Ti 1.88 0.29 8.77; Cu -1.10 -0.57 -8.91; Ti -0.65 1.98 8.77; Cu 1.41 -0.59 -8.91; Ti 0.23 -2.29 8.76; Ti -2.34 -0.59 8.80; N 6.10 1.09 6.73; N 1.45 2.36 8.77; Cu -1.10 1.94 -8.93; Cu -4.91 3.22 -7.12; Cu 1.43 1.95 -8.93; N 2.30 -1.85 8.77; N -1.94 -2.72 8.85; Cu -2.37 5.75 -7.13; Cu -1.09 -3.12 -8.91; N 3.98 0.67 8.73; Cu -3.63 -0.59 -8.91; Cu -3.64 1.96 -8.90; N 0.60 -4.38 8.77; Ti 1.03 4.42 8.77; Ti 3.60 2.78 8.77; Ti 4.36 -1.43 8.77; Cu 3.95 1.94 -8.92; Ti 2.68 -3.95 8.76; Cu -1.10 4.47 -8.93; Cu 1.42 4.48 -8.93; Cu -3.62 4.48 -8.92; N 4.84 -3.52 8.85; Ti 6.08 1.06 8.77; Cu 0.20 0.66 -10.73; Cu -6.14 -0.57 -8.90; Cu 0.15 -1.85 -10.70; Cu 0.11 -0.50 10.95; N 6.51 -1.01 8.77; Cu -2.37 0.71 -10.69; Cu -6.16 1.95 -8.91; Cu 2.67 0.65 -10.70; Cu -2.33 -1.88 -10.69; N 3.12 -6.05 8.85; Cu 0.18 3.21 -10.71; Cu -2.37 3.18 -10.73; Cu 0.17 1.97 11.29; Cu 2.72 3.23 -10.73; Cu 2.71 -0.61 11.21; Cu -2.25 -3.03 10.95; Cu -2.34 -0.59 11.39; Cu 2.69 1.94 11.21; Cu 0.23 -3.10 11.29; Cu -4.85 0.68 -10.69; Cu -4.90 -1.83 -10.73; Cu 2.68 -3.13 11.29; Cu 0.20 4.43 11.29; Cu -4.88 3.23 -10.69; Cu -2.32 5.76 -10.69; Cu 5.27 -0.59 11.21; Cu 5.15 -3.20 10.95; Cu 5.25 1.96 11.21; Cu 2.80 -5.73 10.95; Cu -7.41 0.65 -10.69"}, "run_times": ["relaxations with the learned potential PET-MAD, which propose the guest's sites, 3 runs (108 to 177 atoms): 130 to 845 s each on 16 vCPUs (AMD EPYC, Intel Xeon).", "r²SCAN relaxation, 4 runs (108 to 109 atoms): 95 to 232 s each on 8 vCPUs (AMD EPYC).", "r²SCAN single point, with a search for lower electronic states, in the DFT code, 5 runs (108 to 178 atoms): 35 to 73 s each on one H200.", "r²SCAN single point, with a search for lower electronic states, in the DFT code (109 atoms): 36 s on one H100.", "PBEsol stresses of the perfect crystal, for its lattice, in the DFT code (1 atoms): 4 s on 16 vCPUs (AMD EPYC).", "PBEsol single point, with a search for lower electronic states, in the DFT code, 7 runs (108 to 178 atoms): 22 to 48 s each on one H200.", "RPBE stresses of the perfect crystal, for its lattice, in the DFT code (1 atoms): 5 s on 16 vCPUs (AMD EPYC).", "RPBE single point, with a search for lower electronic states, in the DFT code, 6 runs (108 to 178 atoms): 25 to 46 s each on one H200.", "RPBE single point, with a search for lower electronic states, in the DFT code (108 atoms): 30 s on one H100.", "r²SCAN relaxation, 15 runs (177 to 178 atoms): 225 to 695 s each on 16 vCPUs (AMD EPYC, Intel Xeon).", "r²SCAN single point, with a search for lower electronic states, in the DFT code, 9 runs (177 to 178 atoms): 1,161 to 1,964 s each on 16 vCPUs (AMD EPYC, Intel Xeon).", "r²SCAN relaxation, 6 runs (177 to 178 atoms): 16 to 24 s each on one H200."]}